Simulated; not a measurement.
{"formula": "TiAs2O7", "space_group": "C2/c", "property": "point defect", "of": {"defect": "As vacancy"}, "method": {"name": "r²SCAN supercell at one k-point, searched from several starting structures in PBEsol, corrected for its size, and set against HSE06's band edges", "program": "VASP 6.6.1, with our DFT code for the band edges and the permittivity, and pydefect 0.10.1 for the correction", "known_error": "This sort of defect wasn't checked systematically, but donors' levels deeper than 0.1 eV were 0.4 eV from measured ones on average, and anion vacancies' 0.6 eV; formation energies were 0.5 eV off for Schottky and Frenkel pairs, nearly all in halides, and a like calculation of neutral oxygen vacancies was 0.8 eV off."}, "notes": ["Charges from +3 to −5 were calculated, in a supercell of 80 atoms whose images lie 10.3 Å apart. There, at one mean-value k-point, away from Γ, VASP relaxed 72 defect structures with PBEsol, and then, with r²SCAN, the best at each charge that the defect held. A relaxation stops, often at its first step in the second functional, once it is predicted to gain under 4 meV more in the first or 8 meV in the second, and that gain is counted. One that runs out of steps may have up to 50 meV left. The size correction (after Kumagai and Oba) uses a static permittivity of 14 to 21 by axis.", "Each charge's spin was chosen at a k-point that splits degenerate levels, and in PBEsol unless another came close there, so a higher one may be the true one. Only the nearest neighbours are listed, so longer bonds may be left out.", "The remaining notes are on the crystal's structure and ground state.", "In a wide-gap oxide of Ti, V, Nb, Ta, Mo or W, the gap in r²SCAN is typically 0 to 15% below the measured edge of absorption, by our tests."], "caution": "Some of these results are doubtful; see the notes after them.", "values": {"stable_charges": null, "transition_levels": null, "formation_energy_with_fermi_level_at_valence_band_top_eV": null, "formation_energy_with_fermi_level_in_mid_gap_eV": null}, "structure": {"cell": {"a": 6.903, "b": 7.973, "c": 9.459, "beta": 103.96}, "sites": [["Ti", "4a", 0, 0, 0], ["As", "8f", 0.1945, 0.3664, 0.1988], ["O", "4e", 0, 0.4716, 0.25], ["O", "8f", 0.1059, 0.1817, 0.13], ["O", "8f", 0.1296, 0.1607, 0.6466], ["O", "8f", 0.2408, 0.0086, 0.9228]], "relaxed_in": "r²SCAN", "starting_structure": "a measured one from the Crystallography Open Database"}, "ground_state": {"method": "r²SCAN", "program": "our DFT code", "energy_above_hull_meV_per_atom": 0, "magnetic_order": "none"}, "notes_on_the_results": {"notes": ["The band edges are HSE06's, by our DFT code, 4.6 eV apart. Aligned by the mean electrostatic potential, HSE06's valence-band top lies 0.79 eV below r²SCAN's, and its conduction-band bottom 0.54 eV above r²SCAN's, whose gap is 3.26 eV with the supercell's settings. Unless it is said below, a deep level stays put while those edges move, so its depth changes by that edge's shift.", "The defect's levels aren't settled, since at a charge of +1 a run didn't finish or didn't settle.", "The study goes on without counting those runs of the defect, so none of the numbers below is settled. As the Fermi level rises through the gap, the defect's charge goes from +3 to +2, then 0, then −1, then −2, then −5. (+3/+2) lies 1.10 eV above the valence-band top and 3.48 eV below the conduction-band bottom. (+2/0) lies 2.24 eV above the valence-band top and 2.35 eV below the conduction-band bottom. It takes more than one electron at once (negative U), and there the charge +1 lies 0.28 eV higher. (0/−1) lies 2.68 eV above the valence-band top and 1.90 eV below the conduction-band bottom. (−1/−2) lies 2.90 eV above the valence-band top and 1.68 eV below the conduction-band bottom. (−2/−5) lies 3.07 eV above the valence-band top and 1.51 eV below the conduction-band bottom. It takes more than one electron at once (negative U), and there the charge −3 lies 0.23 eV higher and −4 lies 0.26 eV higher.", "At a charge of −5, one O atom nearby moves 1.0 Å away from the site, and then has 1 Ti at 1.79 Å and 1 As at 1.89 Å, while one other O atom moves 0.9 Å away from the site. At a charge of −2, with one unpaired electron and 84% of the atoms' spin on two O, one O atom nearby moves 2.2 Å, into the empty site, and then has 1 O at 1.33 Å. At a charge of −1, with two unpaired electrons and 88% of the atoms' spin on two O, one O atom nearby moves 1.6 Å, into the empty site, and then has 1 O at 1.25 Å. At a charge of 0, with one unpaired electron and 77% of the atoms' spin on two O, one O atom nearby moves 2.2 Å, into the empty site, and then has 2 O at 1.35 to 1.38 Å. At a charge of +2, with one unpaired electron and 91% of the atoms' spin on two O, one O atom nearby moves 2.4 Å, into the empty site, and then has 1 O at 1.24 Å, and 4 atoms have between them formed 2 O–O bonds of 1.24 to 1.33 Å.", "Formation energy, not settled: 6.26 eV with the Fermi level in mid-gap (0.69 eV at the valence-band top and −1.84 eV at the conduction-band bottom), under the conditions of growth that favour the defect most, with a chemical potential, counted from the element at 0 K, of −1.72 eV for As, in equilibrium with O₂ gas at 1000 K and 1 bar and solid TiO₂ from the Materials Project. Under the conditions that favour it least, it costs 0.51 eV more. Where the energy is below zero, the defect would form until it had moved the Fermi level.", "At a charge of +1 the defect can capture a hole from the valence-band top, which frees 2.51 eV. Its luminescence isn't settled, since its levels aren't, so these numbers are only for information. The atoms then move, by 3.4 amu^½ Å in mass-weighted distance, and give 1.51 eV to phonons, so the emission peaks at 1.00 eV. Of that relaxation, 0.39 eV is the correction for the cell's size, mostly for the ions' polarisation beyond it. The motion and its forces are only those within the cell. By the forces that set off that motion, the phonons' mean energy is 74 meV, and so the Huang–Rhys factor is 20. That makes the band 0.79 eV wide at half its height in the cold, and 0.83 eV at 300 K. The two states' parabolas cross 0.16 eV up, which is the classical barrier to capture without light. Any error in HSE06's gap passes into these energies. This capture is at the level (+2/+1), 2.51 eV above the valence-band top and 2.07 eV below the conduction-band bottom. That isn't among the levels above, since the state at a charge of +1 misses being stable by 0.28 eV where it comes nearest. In that state, one O atom nearby moves 2.3 Å, into the empty site, and then has 2 O at 1.36 to 1.62 Å, and 4 atoms have between them formed 2 O–O bonds of 1.37 Å.", "At a charge of +1 at least one starting structure didn't settle, or rearranged the whole cell, and is left out. At a charge of −3 or above, the vacancy's holes can bond the anions around it in many ways. So further starting structures brought those anions together, or moved one towards the empty site. The most promising new structures, if any, were also relaxed in r²SCAN, and count where it finds them clearly lower. A still lower one isn't ruled out. At a charge of −5 the correction for the cell's size is 2.9 eV. It takes the charge as a point, and hasn't been tested here at so high a charge, so what rests on that state is less sure than usual.", "Another form of this crystal is 5 meV per atom lower, so this one may be unstable to a distortion that this supercell can't hold."]}, "run_times": {"this_property": ["Our DFT code, r²SCAN single point (20 atoms, 45 k-points): 10 s on 4 vCPUs (AMD EPYC).", "Our DFT code, HSE06 single point with band energies (20 atoms, 30 k-points, bands at 3 k-points): 74 s on 16 vCPUs (AMD EPYC).", "Our DFT code, r²SCAN single point with band energies (20 atoms, 75 k-points, bands at 4 k-points): 29 s on 4 vCPUs (AMD EPYC).", "Our DFT code, r²SCAN DFPT Γ-point phonons, permittivity and Born charges with their ground state (20 atoms, 45 k-points, further k-points of its own for the field's response): 58 s on 16 vCPUs (AMD EPYC).", "pydefect, finite-size charge corrections, 82 runs: 2 to 4 s each on 4 vCPUs (AMD EPYC), summing to 3.6 min.", "Its runs, timed or not, include those on the perfect crystal, and any on an element, but not those behind its hull of competing phases."]}}